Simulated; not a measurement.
{"formula": "Cd3TeS2", "space_group": "Fdd2", "property": "refractive index and optical absorption", "method": {"name": "r²SCAN+rVV10 by independent particles, moved to HSE06's gap, without excitons, local fields, phonons or spin–orbit coupling", "program": "dft", "known_error": "In our tests on 54 crystals with direct gaps over 1.2 eV, it missed the refractive index measured below the gap by 3% on average, while Abbe numbers were about a quarter too high, and absorption near the edge was often only half the measured."}, "notes": ["If p, d or f levels of Te form a band edge, spin–orbit coupling mixes them, which can shrink the spread between polarisations.", "The onsets share the error of HSE06's gap. In our tests on 150 semiconductors to which it gave 1 to 4 eV, HSE06 missed the measured gap by 0.3 eV on average, and was up to about 1 eV too narrow in ionic ones.", "The remaining notes are on the crystal's structure and ground state.", "Without spin–orbit coupling, a narrow gap in r²SCAN+rVV10 of a compound of Sb, Te, Hg or Tl can be too wide as well as too narrow."], "caution": "Some of these results are doubtful; see the notes after them.", "structure": {"cell": {"a": 8.579, "b": 25.74, "c": 12.114}, "sites": [["Cd", "16b", 0.0005, 0.2406, 0], ["Cd", "16b", 0.0184, 0.4186, 0.5164], ["Cd", "16b", 0.0182, 0.0783, 0.511], ["Te", "16b", 0.0017, 0.3295, 0.1331], ["S", "8a", 0, 0, 0.1355], ["S", "8a", 0, 0, 0.6361], ["S", "16b", 0.0006, 0.164, 0.1334]], "relaxed_in": "r²SCAN+rVV10", "starting_structure": "a calculated one from the Alexandria database"}, "values": {"refractive_index_at_long_wavelengths": 2.46, "electronic_permittivity": 6.06, "refractive_index_at_589_nm": 2.71, "refractive_index_at_589_nm_by_polarisation": {"along a": 2.7, "along b": 2.73, "along c": 2.7}, "birefringence_at_long_wavelengths": 0.006, "birefringence_at_589_nm": 0.034, "abbe_number": null, "onset_of_direct_absorption_at_1_per_μm_eV": 1.77, "onset_above_band_gap_eV": 0.1, "onset_of_direct_absorption_at_10_per_μm_eV": 3.15, "direct_absorption_at_589_nm_per_μm": 4.2, "efficiency_of_an_ideal_solar_cell_0.5_μm_thick_by_direct_absorption_percent": 26.1}, "ground_state": {"method": "r²SCAN+rVV10", "program": "dft", "energy_above_hull_meV_per_atom": 23, "magnetic_order": "none"}, "notes_on_the_results": {"notes": ["Every transition is moved up by 0.49 eV, which makes the least direct gap 1.67 eV, as in HSE06. That is also its band gap.", "The transition across r²SCAN+rVV10's least direct gap, at Γ, is allowed: its Kane energy 2|p|²/m is 2.19 eV, as a mean over polarisations (0.00 along a, 0.00 along b and 6.6 along c). Another strong transition lies only 0.11 eV higher, and isn't counted.", "Some polarisation reaches 1 per μm at 1.70 eV, and at 1.83 eV all of them do, a spread of 0.13 eV. By axis, it is first reached at 1.76 eV along a, 1.83 eV along b and 1.70 eV along c.", "Up to 9 eV, the mean ε₂, smoothed, has a peak of 9.2 at 6.1 eV.", "Light of 589 nm lies above the direct gap, so the index there is the real part of a complex one, which we haven't tested and which can change fast with the wavelength. The mean index doesn't rise from 656 nm to 486, where it is 2.73 and 2.70, so it has no Abbe number.", "Sunlight (AM1.5G) offers 23.3 mA/cm² above the band gap of 1.67 eV, of which a film 500 nm thick on a mirror, with no reflection at its front, absorbs 20.7. With only the radiative loss of a perfect absorber with that gap, a film's efficiency would be 26.1%.", "Spin–orbit coupling, which is left out, narrows the least direct gap by 0.11 eV, and may move the onsets by as much."]}, "run_times": {"this_property": ["HSE06 single point with band energies (24 atoms, 32 k-points, bands at 1 k-point): 1.8 min on 32 vCPUs (AMD EPYC).", "r²SCAN+rVV10 single point with independent-particle optics, 2 runs (24 atoms, 32 k-points): 43 s (1 k-point for the optics, 37 empty bands) and 8.5 min (119 empty bands) on 16 vCPUs (AMD EPYC).", "Together these used 3.4 vCPU-hours."]}}